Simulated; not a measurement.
{"material": "rutile TiO₂ with 2 Hf for Ti in 8 formula units, with its cations in a quasi-random order, stress-free", "wanted": "its permittivity, soft modes and gap, as a capacitor's dielectric", "series": ["rutile TiO₂ with 2 M for Ti in 8 formula units, with its cations in a quasi-random order, stress-free: M changes", "rutile TiO₂ with n times 1 Hf for Ti, with its cations in a quasi-random order, stress-free: the share changes"], "method": "Plane-wave PAW DFT in VASP 6.6.1 (a patched build, r10), at 0 K and without spin, in a neutral periodic cell, Ti₆Hf₂O₁₆. It has a cutoff of 600 eV, mostly the GW potentials, a correction for Pulay stress, and 16 k-points, moved a quarter of a step off Γ. Its cations' order is the one in that cell whose pair correlations are nearest to a random alloy's. The learned potential PET-MAD searched for distortions from 34 shaken starts, and PBEsol relaxed its lowest minimum. As the cell repeats, its added Hf atoms form endless rows of sites under 4.7 Å apart. Each functional relaxed the atoms and the lattice itself, and went on downhill wherever a vibration at Γ was unstable, alone or with a strain, whose stiffness was taken from the learned potential. So only distortions with this cell's period were tried. Force constants are by central differences: along all 69 directions in PBEsol, and along the soft and polar ones (11 in r²SCAN+rVV10 and 16 in the LDA) in the others, with PBEsol's between the rest. Optical permittivities and Born charges are by perturbation theory, which VASP doesn't have for meta-GGAs. So each permittivity that is labelled r²SCAN+rVV10 has that functional's structure and forces, but PBEsol's optical part and Born charges on that structure. For fields of 1 MV/cm, the atoms are relaxed at fixed strain under the field's forces on their zero-field Born charges, with the symmetry that the field leaves. Gaps are on a finer mesh through Γ. A hybrid's is for the r²SCAN+rVV10 structure, as PBEsol's gap there plus the hybrid's change from it on a coarse mesh. The dielectric-dependent hybrid is PBE0 with its share of exact exchange set to 1 over PBEsol's mean optical permittivity there.", "definitions": "Permittivities are relative and at fixed strain, for one domain with classical ions at 0 K, and have no part from moving walls, hopping defects or carriers. a, b and c are the conventional axes of the ideal rutile structure, as this cell deforms them. Where it shears them, values along a, b and c are along the three perpendicular directions that lie nearest to them. A mean is a third of the trace. A numerical range is for every force constant being 0.1 eV/Å² stiffer or softer, and a permittivity is given as over a value where a direction that carries a dipole is too flat to resolve. The permittivity between two fields is the change in electric displacement over the change in field, each applied to the relaxed cell. An axis's soft mode is the lowest transverse vibration that gives at least a tenth of the ions' permittivity along it, or else the one that gives most. Where several give about a tenth, a slight change in the forces can change which that is. A negative frequency is an imaginary one. A polar distortion is one that allows a polarisation which the ions on their ideal sites wouldn't, and may be only a dopant's off-centring. Shifts are from the nearest ideal sites, less the anions' mean shift. Their polarisation has no part from the electrons, and includes that of the atoms that move around a dopant or vacancy, which isn't ferroelectricity. Space groups hold within 0.012 Å, and coordinations are Hoppe's effective ones. A cell's framework is the bonds of the cations on Ti's sites, up to 1.3 times each one's mean length. The cell counts as its phase while it keeps most of the ideal framework's bonds, gains few others, and keeps roughly its shape, so it may be tilted, distorted, or rebuilt around a dopant.", "known_errors": ["Against measurements, where the first method is judged by marks that were set beforehand. In these checks alone, a cell with any polar distortion counts as having a 1/ε of 0, since none of the measured crystals is ferroelectric.", "1/ε of rutile, anatase, SnO₂ and GeO₂ at room temperature, in r²SCAN+rVV10, PBEsol and the LDA: 7 values are off by a mean 27%, 31% and 21%, or with signs −23%, −31% and −19% (mark 20%). That misses.", "1/ε of rutile, titanates and BaZrO₃ under 50 K, in r²SCAN+rVV10, PBEsol and the LDA: 6 values are off by a mean 32%, 49% and 31%, or with signs −27%, −49% and −2.7% (mark 20%). That misses.", "1/ε between undoped oxides or their axes, in r²SCAN+rVV10, PBEsol and the LDA: 20 changes are off by 23%, 24% and 26% of their mean size (mark 50%); the sign is right in 20, 20 and 20 of 20 (mark 80%). That passes. Scored again afterwards, with each polar cell's own permittivity: 20 changes are off by 24%, 26% and 26% of their mean size; the sign is right in 20, 19 and 20 of 20.", "1/ε with doping or alloying, in rutile, perovskites and MgO, where Al in rutile has only a sign, in r²SCAN+rVV10, PBEsol and the LDA: 7 changes are off by 132%, 122% and 136% of their mean size (mark 50%); the sign is right in 8, 5 and 7 of 10 (mark 80%). That misses. Scored again afterwards, with each polar cell's own permittivity: 7 changes are off by 62%, 72% and 63% of their mean size; the sign is right in 8, 6 and 7 of 10.", "SrTiO₃'s permittivity between ±1 MV/cm at room temperature, from a fit that is probably extrapolated, and which of two directions in rutile a field lowers more, in r²SCAN+rVV10, PBEsol and the LDA: 1 value is off by 39%, 54% and 17%, or with signs 39%, 54% and 17% (mark 30%); the sign is right in 1, 1 and 1 of 1 (mark 100%). That misses.", "Undoped oxides' soft modes at room temperature, in r²SCAN+rVV10, PBEsol and the LDA: 11 values are off by a mean 17%, 27% and 15%, or with signs −14%, −27% and −9% (mark 15%). That misses.", "Undoped oxides' lattice constants at room temperature, in r²SCAN+rVV10, PBEsol and the LDA: 12 values are off by a mean 0.2%, 0.3% and 1.2%, or with signs −0.2%, −0.3% and −1.2% (mark 0.5%). That passes.", "Undoped oxides' optical permittivity, which for the first method is PBEsol's on its structure, in r²SCAN+rVV10, PBEsol and the LDA: 7 values are off by a mean 15%, 16% and 15%, or with signs 15%, 16% and 15% (mark 10%). That misses.", "Undoped oxides' gaps, mostly optical ones, in HSE06, the dielectric-dependent hybrid, r²SCAN+rVV10, PBEsol and the LDA: 18 values are off by a mean 8%, 6%, 29%, 42% and 40%, or with signs −2.6%, 3.0%, −29%, −42% and −40% (mark 10%); 11 changes are off by 38%, 20%, 38%, 48% and 43% of their mean size (mark 50%); the sign is right in 10, 11, 10, 9 and 10 of 11 (mark 80%). That passes.", "Undoped rutile TiO₂ is much too soft here. Its permittivity in r²SCAN+rVV10 is about 270 along a and 440 along c, against a measured 90 and 167 at room temperature, and 115 and 251 at 4 K (Samara and Peercy). So it probably turns polar too readily with strain or dopants. In PBEsol even the stress-free crystal distorts, by its vibration at (½, ½, ¼), which the real one doesn't.", "A ferroelectric cell's permittivity is that of one frozen domain. So a dopant or strain that makes it more polar can lower it here, and yet raise it at room temperature, by bringing the Curie point nearer. No such permittivity has a check against measurements.", "A finer k-mesh moved a soft mode's force constant by up to 0.1 eV/Å² in rutile, anatase and SrTiO₃, which is about 3% of a permittivity of 100, and 30% of one of 1,000. Equivalent axes can differ by as much. Four cases were repeated whole on finer meshes, which moved their gaps by under 1%.", "In the first 63 repeats in Quantum ESPRESSO, with other potentials, PBEsol's 1/ε differed by a median 3%. Soft crystals differed more: KTaO₃'s permittivity was about 330 here and 2,500 there, and BaO's 109 and 75.", "A doped cell is one arrangement, and not an average over them. So the arrangement, and the cell's shape, can decide the sign of a change, and of a trend with the share.", "The learned potential slightly favours polar forms. Of the first 135 cells that were searched again from another seed, two ended lower, by 1 and 4 meV per formula unit. "], "doubts": ["Some of these results are doubtful; see the notes after them."], "static_permittivity_along_a_b_c": {"r²SCAN+rVV10": [102, 93.3, 94.1], "PBEsol": [88.6, 78.3, 101], "LDA": [195, 174, 103]}, "mean_static_permittivity": {"r²SCAN+rVV10": 96.6, "PBEsol": 89.2, "LDA": 157}, "principal_static_permittivities": {"r²SCAN+rVV10": [88.7, 90.7, 111], "PBEsol": [73.7, 86.7, 107], "LDA": [100, 173, 199]}, "optical_permittivity_along_a_b_c": {"PBEsol on the r²SCAN+rVV10 structure": [6.41, 6.41, 7.55], "PBEsol": [6.29, 6.28, 7.47], "LDA": [6.56, 6.56, 7.67]}, "along c (the most polarisable axis in PBEsol)": {"static_permittivity's_numerical_range": {"r²SCAN+rVV10": [92.2, 96.2], "PBEsol": [98.3, 103], "LDA": [101, 106]}, "permittivity_between_fields_of_±1_MV_per_cm": {"r²SCAN+rVV10": 95.2, "PBEsol": 102, "LDA": 105}, "polarisation_gained_in_each_field_uC_per_cm2": {"r²SCAN+rVV10": [8.54, 8.15], "PBEsol": [9.07, 8.76], "LDA": [9.53, 8.84]}, "energy_stored_in_each_field_J_per_cm3": {"r²SCAN+rVV10": [4.31, 4.05], "PBEsol": [4.59, 4.36], "LDA": [4.85, 4.39]}}, "soft_mode_along_a_b_c_per_cm": {"r²SCAN+rVV10": [159, 163, 188], "PBEsol": [162, 162, 162], "LDA": [42, 56, 188]}, "its_share_of_the_ions'_permittivity": {"r²SCAN+rVV10": [0.67, 0.73, 0.68], "PBEsol": [0.47, 0.11, 0.14], "LDA": [0.17, 0.29, 0.68]}, "the_cell's_lowest_and_highest_optical_vibration_per_cm": {"PBEsol": [55, 813]}, "gap_eV": {"r²SCAN+rVV10": 2.53, "PBEsol": 2.19, "LDA": 2.1, "HSE06": 3.73, "dielectric-dependent hybrid": 3.51}, "dielectric-dependent_hybrid's_share_of_exact_exchange": 0.147, "space_group": {"r²SCAN+rVV10": "P1, with a polar distortion", "PBEsol": "P1, with a polar distortion", "LDA": "P1, with a polar distortion"}, "a_b_c_A": {"r²SCAN+rVV10": [4.656, 4.653, 3.019], "PBEsol": [4.668, 4.664, 3.009], "LDA": [4.62, 4.618, 2.988]}, "angles_deg": {"r²SCAN+rVV10": [90.0, 90.0, 89.8], "PBEsol": [90.0, 90.0, 89.8], "LDA": [90.0, 90.0, 89.9]}, "volume_per_formula_unit_A3": {"r²SCAN+rVV10": 32.69, "PBEsol": 32.76, "LDA": 31.88}, "mean_polar_shift_of_Ti_along_a_b_c_A": {"r²SCAN+rVV10": [-0.069, -0.025, -0.009], "PBEsol": [-0.085, -0.03, -0.01], "LDA": [-0.044, -0.019, -0.005]}, "polarisation_of_the_ions'_shifts_by_formal_charges_uC_per_cm2": {"r²SCAN+rVV10": 10.3, "PBEsol": 12.3, "LDA": 6.6}, "what_explains_them_in_r²SCAN+rVV10": {"by_element": {"Ti": {"mean_bond_A": 1.957, "shortest_bond_A": 1.893, "coordination": 5.8, "largest_shift_A": 0.13, "mean_PBEsol_born_charge_along_a_b_c_e": [5.92, 5.92, 7.14]}, "Hf": {"mean_bond_A": 2.061, "shortest_bond_A": 2.031, "coordination": 6.0, "largest_shift_A": 0.03, "mean_PBEsol_born_charge_along_a_b_c_e": [5.68, 5.69, 7.13]}, "O": {"largest_shift_A": 0.12, "mean_PBEsol_born_charge_along_a_b_c_e": [-2.93, -2.93, -3.57]}}, "framework's_bonds": {"ideal": 48, "lost": 0, "new": 0}, "valence_edge": {"over_the_mean_potential_at_the_oxygen_cores_eV": 122.64, "elements'_shares": {"O": 0.98}}, "conduction_edge": {"over_the_mean_potential_at_the_oxygen_cores_eV": 125.17, "elements'_shares": {"Ti": 0.92, "O": 0.06}}}, "changes": {"from": "rutile TiO₂, stress-free", "1000 over the mean static permittivity": {"r²SCAN+rVV10": 7.2, "PBEsol": 9.1, "LDA": 2.3, "methods_agree_on_the_sign": "yes"}, "the permittivity between fields of ±1 MV/cm along the most polarisable axis": {"r²SCAN+rVV10": -208.8, "PBEsol": -313.0, "LDA": -167.0, "methods_agree_on_the_sign": "yes"}, "the gap, in eV": {"r²SCAN+rVV10": 0.32, "PBEsol": 0.32, "LDA": 0.26, "HSE06": 0.33, "dielectric-dependent hybrid": 0.51, "methods_agree_on_the_sign": "yes"}}, "r²SCAN+rVV10_structure": {"cell_A": [[4.662, 4.659, 0.0], [4.649, -4.647, -0.001], [-4.655, -0.007, -6.037]], "fractional_positions": {"Ti": "0.3692 0.8836 0.7553; 0.8727 0.3576 0.7411; 0.2386 0.2538 0.4953; 0.6156 0.1209 0.2544; 0.9823 0.9961 0.9985; 0.7527 0.7443 0.5117", "Hf": "0.1317 0.6284 0.2532; 0.5032 0.5016 0.9986", "O": "0.3682 0.1672 0.7321; 0.3673 0.5667 0.7310; 0.0592 0.7588 0.5145; 0.4619 0.7587 0.5158; 0.1243 0.3121 0.2462; 0.1247 0.9368 0.2459; 0.1861 0.4916 0.9822; 0.8791 0.0728 0.7546; 0.8797 0.6843 0.7553; 0.5569 0.2498 0.4982; 0.9460 0.2494 0.4977; 0.6349 0.4353 0.2654; 0.3117 0.0028 0.0028; 0.6966 0.0017 0.0021; 0.6337 0.8329 0.2647; 0.8035 0.4928 0.9834"}}, "notes_on_the_results": {"doubts": ["In r²SCAN+rVV10, PBEsol and the LDA the cell is polar, so its permittivity may be a frozen ferroelectric's, and far from that at room temperature."]}, "run_times": ["a search with the learned potential PET-MAD, 5 runs (24 atoms): 59 to 115 s each on 16 vCPUs (AMD EPYC).", "PBEsol relaxation in VASP, 10 runs (24 atoms): 90 to 446 s each on 16 vCPUs (AMD EPYC).", "PBEsol forces on displaced atoms in VASP, 15 runs (24 atoms): 689 to 2,352 s each on 16 vCPUs (AMD EPYC, Intel Xeon).", "r²SCAN+rVV10 relaxation in VASP, 5 runs (24 atoms): 306 to 1,372 s each on 16 vCPUs (AMD EPYC, Intel Xeon).", "PBEsol permittivity and Born charges by perturbation theory in VASP, 3 runs (24 atoms): 819 to 1,006 s each on 16 vCPUs (AMD EPYC).", "r²SCAN+rVV10 forces on displaced atoms in VASP, 9 runs (24 atoms): 721 to 1,498 s each on 16 vCPUs (AMD EPYC, Intel Xeon).", "r²SCAN+rVV10 relaxation under constant forces in VASP, 2 runs (24 atoms): 1,411 to 1,835 s each on 16 vCPUs (AMD EPYC).", "r²SCAN+rVV10 levels on a fine mesh in VASP (24 atoms): 473 s on 16 vCPUs (Intel Xeon).", "PBEsol relaxation under constant forces in VASP, 2 runs (24 atoms): 235 to 395 s each on 16 vCPUs (AMD EPYC, Intel Xeon).", "PBEsol levels on a fine mesh in VASP, 6 runs (24 atoms): 175 to 1,107 s each on 16 vCPUs (AMD EPYC, Intel Xeon).", "LDA relaxation in VASP, 5 runs (24 atoms): 79 to 800 s each on 16 vCPUs (AMD EPYC).", "LDA forces on displaced atoms in VASP, 5 runs (24 atoms): 426 to 968 s each on 16 vCPUs (AMD EPYC, Intel Xeon).", "LDA permittivity and Born charges by perturbation theory in VASP (24 atoms): 1,139 s on 16 vCPUs (AMD EPYC).", "LDA relaxation under constant forces in VASP, 2 runs (24 atoms): 515 to 533 s each on 16 vCPUs (AMD EPYC).", "LDA levels on a fine mesh in VASP (24 atoms): 293 s on 16 vCPUs (AMD EPYC).", "HSE06 single point in VASP, 5 runs (24 atoms): 621 to 1,034 s each on 32 vCPUs (AMD EPYC, Intel Xeon).", "dielectric-dependent hybrid single point in VASP (24 atoms): 1,004 s on 32 vCPUs (AMD EPYC)."]}